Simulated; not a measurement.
{"formula": "BaZn2F6", "space_group": "C2/m", "property": "band gap", "method": {"name": "HSE06, without phonons or spin–orbit coupling, but for the values that name the coupling", "program": "dft"}, "notes": ["Coordinates of k are in the reciprocal axes of the conventional cell."], "caution": "The crystal's structure or ground state is in some doubt; see the notes after the results.", "values": {"band_gap_eV": 6.92, "gap_type": "indirect", "valence_top_at": "zone-boundary point k = (0.5, 0.5, −0.5)", "conduction_bottom_at": "Γ", "least_direct_gap_eV": 7.15, "least_direct_gap_at": "Γ", "band_gap_with_spin_orbit_eV": 6.91}, "structure": {"cell": {"a": 10.124, "b": 4.143, "c": 7.699, "beta": 117.62}, "sites": [["Ba", "2a", 0, 0, 0], ["Zn", "4i", 0.1722, 0, 0.5839], ["F", "4i", 0.0152, 0, 0.6737], ["F", "4i", 0.2901, 0, 0.4247], ["F", "4i", 0.3289, 0, 0.8571]], "relaxed_in": "r²SCAN", "starting_structure": "a calculated one from the Alexandria database"}, "ground_state": {"method": "r²SCAN", "program": "dft", "energy_above_hull_meV_per_atom": 52, "band_gap_eV": 5.21, "magnetic_order": "none"}, "notes_on_the_results": {"notes": ["The gap with spin–orbit coupling is HSE06's, less the 0.01 eV that the coupling takes from the gap in r²SCAN on this structure.", "The remaining notes are on the crystal's structure and ground state.", "Another structure of this formula, one from Alexandria in space group P-31m, lies 28 meV per atom below the crystal."], "on_the_method": {"known_error": "In our tests on 19 halides to which it gave over 6 eV, HSE06 was 2 eV narrower than the measured gap on average."}}, "run_times": {"this_property": ["HSE06 single point with band energies (9 atoms, 36 k-points, bands at 6 k-points): 11 s on 16 vCPUs (AMD EPYC).", "r²SCAN+SOC single point with band energies (9 atoms, 72 k-points, with a search for the band edges over many further k-points): 10 s on 16 vCPUs (AMD EPYC).", "Together these used 5.6 vCPU-minutes.", "Of these, the runs added for a study of the band edges with spin–orbit coupling (methods run: r²SCAN+SOC) used 2.7 vCPU-minutes.", "A calculation may also rest on runs that weren't added for it."]}}